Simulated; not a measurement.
{"formula": "Li5ReN4", "space_group": "Pmmn", "property": "spin–orbit splittings at the band edges", "method": {"name": "r²SCAN with spin–orbit coupling", "program": "dft", "known_error": "In our tests on 11 semiconductors with no atom heavier than tellurium, r²SCAN's split-off energies were typically 5% under the measured ones (in Carrier and Wei, arXiv:cond-mat/0403409), while its gaps are usually too narrow, and its spin splittings have had only one test against measurement (Sakano et al., arXiv:1205.3005)."}, "notes": ["The bands, and so the gap, were made self-consistent with spin–orbit coupling, with no atom moved.", "The crystal has an inversion, which with time reversal keeps every level twofold, so no band's spins are split.", "The remaining notes are on the crystal's structure and ground state.", "The gap in r²SCAN is typically 20 to 30% too narrow, by our tests."], "values": {"r²SCAN_gap_without_the_coupling_eV": 3.32, "r²SCAN_gap_with_the_coupling_eV": 3.32, "valence_top_at": "Γ", "conduction_bottom_at": "Γ", "valence_spin_splitting_meV": 0, "valence_spin_splitting_coefficient_α_eV_Å": 0, "conduction_spin_splitting_meV": 0, "conduction_spin_splitting_coefficient_α_eV_Å": 0}, "structure": {"origin_choice": 2, "cell": {"a": 6.602, "b": 6.683, "c": 4.866}, "sites": [["Li", "2a", 0.25, 0.25, 0.1983], ["Li", "8g", 0.0127, 0.5514, 0.2553], ["Re", "2b", 0.25, 0.75, 0.7775], ["N", "4e", 0.25, 0.5219, 0.9815], ["N", "4f", 0.5204, 0.25, 0.427]], "relaxed_in": "r²SCAN", "starting_structure": "a calculated one from the Materials Project"}, "ground_state": {"method": "r²SCAN", "program": "dft", "energy_above_hull_meV_per_atom": 0, "magnetic_order": "none"}, "notes_on_the_results": {"notes": ["Without the coupling, neither edge is a threefold level that lies clear of the other bands, so no split-off energy is given."]}, "run_times": {"this_property": ["r²SCAN+SOC single point with band energies (20 atoms, 48 k-points, with a search for the band edges over many further k-points): 7 s on 16 vCPUs (AMD EPYC)."]}}